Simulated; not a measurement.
{"formula": "Rb2MnBr4", "space_group": "I4/mmm", "property": "infrared spectrum", "method": {"name": "r²SCAN+U+rVV10 (U = 1.7 eV on Mn), from the harmonic vibrations at Γ and the Born charges, with those charges from Berry phases, and with the electronic permittivity in HSE06", "program": "dft", "known_error": "In our tests of r²SCAN on 200 measured infrared and Raman lines of 41 crystals, half of the frequencies were within 1.6% and nine in ten within 7%, soft ones worst, but no intensity was compared with a measurement; none of those tests was on a magnet."}, "notes": ["By symmetry, the optical modes are 2A1g + 2Eg, seen in Raman spectra alone; 3A2u + 4Eu, seen in infrared spectra alone; and B2u, seen in neither.", "Only a few kinds of bond are examined in naming a mode's motion, so it may also stretch others.", "The magnetic order has less symmetry than the atoms, and the modes are averaged over its domains, so any splitting that it causes is left out.", "The lines are at their harmonic, transverse frequencies. Stability away from Γ wasn't calculated. Intensities are areas, averaged over directions and for a mole of the formula as it's written. A relative one has the largest as 100, and is null where symmetry forbids the line. Brackets give the direction of the field that is absorbed. Only the main shares of the kinetic energy are given.", "The remaining notes are on the crystal's structure and ground state.", "In our tests on five chlorides and bromides, the gap in r²SCAN with a U was up to 1.5 eV too narrow.", "r²SCAN+U+rVV10 can choose the wrong magnetic order, or give one to a crystal that really has none."], "caution": "Some of these results are doubtful; see the notes after them.", "values": {"infrared_active_lines": 7, "strongest_line_cm-1": 185, "its_intensity_km_per_mol": 284, "total_intensity_km_per_mol": 708, "highest_polar_longitudinal_frequency_cm-1": 216, "lines": [{"frequency_cm-1": 47, "symmetry": "Eu (⊥ c)", "relative_intensity": 22, "raman_active": false, "kinetic_energy": "Br 50%, Rb 46%"}, {"frequency_cm-1": 47, "symmetry": "Eg", "relative_intensity": null, "raman_active": true, "kinetic_energy": "Rb 88%"}, {"frequency_cm-1": 61, "symmetry": "Eg", "relative_intensity": null, "raman_active": true, "kinetic_energy": "Br 88%"}, {"frequency_cm-1": 71, "symmetry": "B2u", "relative_intensity": null, "raman_active": false, "kinetic_energy": "Br 100%"}, {"frequency_cm-1": 72, "symmetry": "Eu (⊥ c)", "relative_intensity": 2, "raman_active": false, "kinetic_energy": "Br 70%, Rb 20%"}, {"frequency_cm-1": 89, "symmetry": "A1g", "relative_intensity": null, "raman_active": true, "kinetic_energy": "Rb 100%"}, {"frequency_cm-1": 89, "symmetry": "A2u (∥ c)", "relative_intensity": 18, "raman_active": false, "kinetic_energy": "Rb 66%, Br 32%"}, {"frequency_cm-1": 90, "symmetry": "Eu (⊥ c)", "relative_intensity": 55, "raman_active": false, "kinetic_energy": "Br 59%, Mn 38%"}, {"frequency_cm-1": 96, "symmetry": "A2u (∥ c)", "relative_intensity": 1, "raman_active": false, "kinetic_energy": "Br 70%, Mn 27%"}, {"frequency_cm-1": 128, "symmetry": "A1g", "relative_intensity": null, "raman_active": true, "kinetic_energy": "Br 100%"}, {"frequency_cm-1": 158, "symmetry": "A2u (∥ c)", "relative_intensity": 51, "raman_active": false, "kinetic_energy": "Mn 60%, Br 40%", "motion": "stretches Mn–Br"}, {"frequency_cm-1": 185, "symmetry": "Eu (⊥ c)", "relative_intensity": 100, "raman_active": false, "kinetic_energy": "Br 62%, Mn 38%", "motion": "stretches Mn–Br"}]}, "structure": {"cell": {"a": 5.307, "c": 16.857}, "sites": [["Rb", "4e", 0, 0, 0.3596], ["Mn", "2a", 0, 0, 0], ["Br", "4c", 0, 0.5, 0], ["Br", "4e", 0, 0, 0.1596]], "relaxed_in": "r²SCAN+U+rVV10 (U = 1.7 eV on Mn)", "starting_structure": "a calculated one from the Materials Project"}, "ground_state": {"method": "r²SCAN+U+rVV10", "program": "dft", "energy_above_hull_meV_per_atom": 10, "magnetic_order": "antiferromagnetic"}, "notes_on_the_results": {"notes": ["Those differ slightly, which adds to the error of any difference between the runs, and can by itself fail a check.", "The field's k-mesh was a little too coarse. So HSE06's response is corrected by half of the change that PBEsol+U shows from that mesh to a converged one, since HSE06's electronic permittivity changed by about that share in our tests. Uncorrected, the mean electronic permittivity is 2.93. In our tests HSE06's electronic permittivity was 5% below the measured one in MnO, and 7 to 25% below PBEsol+U's in four oxides.", "The Born charges, as means over directions and each element's atoms, are 1.22 for Rb, 2.52 for Mn and −1.24 for Br. A line's dipole needn't follow from the mean Born charges, since their principal values run from −2.23 to −0.68 for Br."]}, "run_times": {"this_property": ["r²SCAN+U+rVV10 finite-difference Γ-point phonons with their ground state (14 atoms, 3×3×3 k-mesh, spin-polarised): 75 s on 16 vCPUs (AMD EPYC).", "r²SCAN+U+rVV10 single point with Berry-phase polarisation, 6 runs (14 atoms, 3×3×3 k-mesh, spin-polarised): 12 to 28 s each on 4 vCPUs (AMD EPYC), summing to 2.4 min.", "r²SCAN+U+rVV10 single point with Berry-phase polarisation, 5 runs (14 atoms, 3×3×3 k-mesh, spin-polarised): 8 to 12 s each on 16 vCPUs (AMD EPYC), summing to 50 s.", "HSE06 single point (14 atoms, 6 k-points, spin-polarised): 14 s on 16 vCPUs (AMD EPYC).", "HSE06 DFPT permittivity and Born charges with their ground state (14 atoms, 6 k-points, spin-polarised): 9.2 min on 32 vCPUs (AMD EPYC).", "PBEsol+U single point, 2 runs (14 atoms, spin-polarised): 9 s (3×3×3 k-mesh) and 17 s (90 k-points) on 4 vCPUs (AMD EPYC).", "PBEsol+U single point with band energies, 2 runs (14 atoms, 90 k-points, spin-polarised): 10 s (bands at 16 k-points) and 13 s (bands at 47 k-points) on 16 vCPUs (AMD EPYC).", "PBEsol+U DFPT permittivity and Born charges with their ground state (14 atoms, 6 k-points, spin-polarised): 67 s on 4 vCPUs (AMD EPYC).", "PBEsol+U DFPT permittivity and Born charges with their ground state (14 atoms, 3×3×3 k-mesh, further k-points of its own for the field's response, spin-polarised): 24 s on 16 vCPUs (AMD EPYC).", "Together these used 6.0 vCPU-hours."]}}